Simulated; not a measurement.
{"formula": "Ag2GeTeS2", "space_group": "Imm2", "property": "surface energy and band edges", "of": {"face": "(1 0 0)", "termination": "Ag2GeTeS2, with Ag2GeTeS2 at 2.06 Å beneath it as cut"}, "method": {"name": "r²SCAN+rVV10 on a slab, with HSE06 for the band edges that are marked so", "program": "dft", "known_error": "In our tests on ten faces, ionisation energies were on average 0.4 eV off in HSE06 and 0.8 in r²SCAN, and up to 1.1 and 1.7 too low (MgO), and seven faces' affinities 0.3 and 0.4 eV off on average, and up to 0.9 and 1.2; the surface energy is untested."}, "notes": ["The cut breaks 5.5 Ag–S (2.52 Å) and 2.8 Ge–Te (2.66 Å) bonds per nm², for the two new faces together.", "The slab is bare and stoichiometric. A learned potential (PET-OMat) chose its cut and starting positions, from which r²SCAN+rVV10 relaxed it, with its middle held. A reconstruction may have been missed.", "The values leave out spin–orbit coupling.", "The remaining notes are on the crystal's structure and ground state.", "r²SCAN+rVV10 puts Cu's and Ag's filled d levels too high, so such a compound's gap is typically 0.6 to 1.1 eV too narrow, and can close."], "structure": {"cell": {"a": 4.113, "b": 11.938, "c": 6.065}, "sites": [["Ag", "4d", 0, 0.3204, 0], ["Ge", "2a", 0, 0, 0.0779], ["Te", "2b", 0, 0.5, 0.3006], ["S", "4d", 0, 0.1577, 0.2643]], "relaxed_in": "r²SCAN+rVV10", "starting_structure": "a calculated one, made by putting other elements into a structure from the Materials Project or the Crystallography Open Database and relaxing it with the learned potential PET-OMat", "slab": {"atoms": 48, "thickness_A": 16.5, "surface_cell": {"a": 6.07, "b": 11.94, "gamma": 90.0}}}, "values": {"surface_energy_J_per_m2": 0.41, "ionisation_energy_eV": 5.26, "electron_affinity_eV": 4.86, "ionisation_energy_hse06_eV": 5.61, "electron_affinity_hse06_eV": 4.63, "gap_at_face_eV": 0.4, "tensile_surface_stress_averaged_over_directions_N_per_m": 0.4, "outer_atoms_move_out_from_slab_middle_A": {"Ag": -0.79, "Ge": -0.44, "Te": 0.15, "S": 0.27}}, "ground_state": {"method": "r²SCAN+rVV10", "program": "dft", "energy_above_hull_meV_per_atom": 37, "magnetic_order": "none"}, "run_times": {"this_property": ["The learned potential PET-OMat, first guess at the structure, which DFT may not use (6 atoms): 11 s on 4 vCPUs (Intel Xeon).", "The learned potential PET-OMat, screening and relaxations of candidate slabs, 4 runs (at most 128 atoms): from 31 s (1 face) to 3.1 min (14 faces) on 16 vCPUs, summing to 5.5 min.", "r²SCAN+rVV10 relaxation in a fixed cell, 4 runs (cell with vacuum, 6 steps): from 15 s (18 atoms, 24 k-points) to 43 s (48 atoms, 8 k-points) on 16 vCPUs (AMD EPYC), summing to 1.9 min.", "r²SCAN+rVV10 single point, 7 runs: from 15 s (6 atoms, 160 k-points) to 53 s (12 atoms, 112 k-points) on 4 vCPUs, summing to 3.7 min.", "r²SCAN+rVV10 single point, 13 runs: from 11 s (12 atoms, 120 k-points) to 4.7 min (84 atoms, 40 k-points, cell with vacuum) on 16 vCPUs, summing to 15 min.", "r²SCAN+rVV10 single point with band energies, 2 runs (cell with vacuum): 32 s (24 atoms, 35 k-points, bands at 26 k-points) and 50 s (48 atoms, 15 k-points, bands at 14 k-points) on 16 vCPUs (AMD EPYC).", "r²SCAN+rVV10 single point with band energies (6 atoms, 135 k-points, bands at 1 k-point): 7 s on 4 vCPUs (AMD EPYC).", "HSE06 single point with band energies (6 atoms, 135 k-points, bands at 1 k-point): 14 s on 16 vCPUs (AMD EPYC).", "HSE06 single point, 3 runs: from 17 s (6 atoms, 135 k-points) to 72 s (30 atoms, 6 k-points, cell with vacuum) on 16 vCPUs (AMD EPYC), summing to 2.0 min.", "Together these used 7.3 vCPU-hours.", "These runs were for 5 cuts of its faces together."]}}